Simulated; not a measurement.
{"formula": "LaInSn2Cl8", "space_group": "P-1", "property": "electric field gradients and quadrupole couplings", "method": {"name": "r²SCAN+rVV10", "program": "dft", "known_error": "In our tests on 74 crystals, 83 quadrupole couplings of various elements lay typically 10% from the measured ones, and within 25% four times in five, though small ones can be far off."}, "notes": ["The gradients are for atoms at rest. Vzz is the tensor's principal value of largest size. A coupling is the size of eQVzz/h, for the isotope's tabulated quadrupole moment Q (Stone, IAEA, INDC(NDS)-0833, 2021). A site's number counts its element's sites in the structure's order.", "Spin–orbit coupling is left out, which can move the gradients at and beside In and Sn. In our tests it moved some heavy elements' by next to nothing, and Bi's in Bi₂Se₃ by over half.", "The remaining notes are on the crystal's structure and ground state.", "The gap of a halide in r²SCAN+rVV10 is typically 25 to 35% too narrow, by our tests."], "caution": "Some of these results are doubtful; see the notes after them.", "structure": {"cell": {"a": 6.028, "b": 6.692, "c": 9.269, "alpha": 85.14, "beta": 85.26, "gamma": 90.34}, "sites": [["La", "1a", 0, 0, 0], ["In", "1b", 0, 0, 0.5], ["Sn", "2i", 0.5331, 0.5114, 0.7391], ["Cl", "2i", 0.2305, 0.8299, 0.7695], ["Cl", "2i", 0.2713, 0.8683, 0.2186], ["Cl", "2i", 0.262, 0.3544, 0.9641], ["Cl", "2i", 0.2588, 0.3738, 0.5786]], "relaxed_in": "r²SCAN+rVV10", "starting_structure": "a calculated one from the Alexandria database"}, "values": {"sites": {"La": {"Vzz_1e21_V_per_m2": -6.43, "asymmetry": 0.08, "isotope": "139La", "quadrupole_coupling_size_MHz": 32.0, "highest_NQR_line_MHz": 6.86}, "In": {"Vzz_1e21_V_per_m2": -3.54, "asymmetry": 0.27, "isotope": "115In", "quadrupole_coupling_size_MHz": 66.1, "highest_NQR_line_MHz": 11.0}, "Sn": {"Vzz_1e21_V_per_m2": -14.2, "asymmetry": 0.16}, "Cl1": {"Vzz_1e21_V_per_m2": 5.89, "asymmetry": 0.93, "Vzz_axis": "towards a neighbouring Sn", "isotope": "35Cl", "quadrupole_coupling_size_MHz": 11.6, "highest_NQR_line_MHz": 6.6}, "Cl2": {"Vzz_1e21_V_per_m2": 5.86, "asymmetry": 0.85, "Vzz_axis": "towards a neighbouring Sn", "isotope": "35Cl", "quadrupole_coupling_size_MHz": 11.6, "highest_NQR_line_MHz": 6.45}, "Cl3": {"Vzz_1e21_V_per_m2": 8.64, "asymmetry": 0.56, "Vzz_axis": "towards a neighbouring Sn", "isotope": "35Cl", "quadrupole_coupling_size_MHz": 17.1, "highest_NQR_line_MHz": 8.96}, "Cl4": {"Vzz_1e21_V_per_m2": 11.6, "asymmetry": 0.2, "Vzz_axis": "towards a neighbouring Sn", "isotope": "35Cl", "quadrupole_coupling_size_MHz": 22.9, "highest_NQR_line_MHz": 11.5}}}, "ground_state": {"method": "r²SCAN+rVV10", "program": "dft", "energy_above_hull_meV_per_atom": 98, "magnetic_order": "none"}, "notes_on_the_results": {"notes": ["By Löwdin's projections, Cl1's p orbital along the axis of Vzz holds 1.73 electrons, and the two across it 1.86 each on average; Cl3's p orbital along the axis of Vzz holds 1.70 electrons, and the two across it 1.87 each on average; Cl4's p orbital along the axis of Vzz holds 1.65 electrons, and the two across it 1.89 each on average. These counts move charge from anions to cations, so they compare only between sites with like neighbours, and to about 0.03 electron. In our tests such counts followed large changes of a gradient, but not always those of about 10%.", "Where the asymmetry is near 1, Vzz's sign and axis say little."]}, "run_times": {"this_property": ["r²SCAN+rVV10 single point with electric field gradients (12 atoms, 108 k-points): 11 s on 16 vCPUs (Intel Xeon).", "r²SCAN+rVV10 single point (12 atoms, 108 k-points): 13 s on 16 vCPUs (Intel Xeon).", "Together these used 6.4 vCPU-minutes."]}}